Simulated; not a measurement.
{"formula": "Y6CoRh2", "space_group": "P2_1/c", "property": "relaxed structure and formation energy", "method": {"name": "r²SCAN", "program": "dft", "known_error": "On alloys and other crystals with few anions or none in our tests, it missed measured formation enthalpies by 0.05 eV per atom and volumes by 1.5% on average. Its competing phases and elements may have used any of our builds. Put on one zero, their energies agreed within 0.13 meV per atom in nine of ten, but about one magnetic run in fifty ended in another state."}, "notes": ["A learned potential took the relaxation's first steps, and DFT finished it. No distortion of lower symmetry was looked for, except any that an order of spins or orbitals brings, so the crystal may be unstable against one.", "The hull is built from a list of measured and predicted phases of these elements, in the same method. Most of those were relaxed by a learned potential and then loosely by DFT, which in a few left the potential's cell as it was.", "In our tests the cohesive energies of 22 transition metals missed by 0.4 eV per atom on average, and a compound carries its elements' errors in proportion.", "The states at the Fermi level are averaged over about 0.1 eV.", "A label such as Y1 counts that element's sites, in the structure's order.", "The formation energy is relative to hcp Y (ferromagnetic in r²SCAN, unlike the real metal; the moments lower that metal by about 40 meV per Y atom), ferromagnetic fcc Co (lower in r²SCAN than its usual form) and fcc Rh.", "Our list of phases has no other structure of this formula, so none was compared.", "r²SCAN puts the magnetic metals Cr, Fe and Co too low in energy beside many of their compounds, so one that has been made can seem unstable, most of all where that element is among its competing phases. In our tests, the formation energies of CoSb, Co₂P, Zr₂Co, HfCo₂, FeGe, FeSi and Cr₃Si lay about 0.1 to 0.2 eV per atom above measured ones, but those of Pt's alloys with Cr or Fe (CrPt₃, FePt, FePt₃ and Fe₃Pt) lay about as far below."], "structure": {"cell": {"a": 6.524, "b": 7.279, "c": 11.453, "beta": 122.83}, "sites": [["Y", "4e", 0.105, 0.1792, 0.4344], ["Y", "4e", 0.2612, 0.6689, 0.4277], ["Y", "4e", 0.4016, 0.0447, 0.2519], ["Co", "2a", 0, 0, 0], ["Rh", "4e", 0.1862, 0.1176, 0.7288]], "relaxed_in": "r²SCAN", "before_relaxation": {"source": "a calculated one from the Alexandria database", "space_group": "P2_1/c", "cell": {"a": 6.501, "b": 7.338, "c": 11.455, "beta": 122.9}, "sites": [["Y", "4e", 0.1056, 0.1792, 0.4356], ["Y", "4e", 0.2667, 0.6719, 0.4297], ["Y", "4e", 0.4009, 0.0418, 0.2525], ["Co", "2a", 0, 0, 0], ["Rh", "4e", 0.187, 0.1182, 0.7346]]}}, "values": {"formation_energy_eV_per_atom": -0.419, "energy_above_hull_meV_per_atom": 63, "cohesive_energy_eV_per_atom": 4.9, "band_gap_eV": 0.0, "states_at_fermi_level_per_eV_per_atom": 0.78, "unenhanced_sommerfeld_coefficient_mJ_per_K2_per_mol_of_atoms": 1.85, "density_g_per_cm3": 5.8, "volume_Å3_per_atom": 25.39, "magnetic_order": "none", "dimensions_of_bonding": 3, "is_polar": false, "nearest_neighbours_Å": {"Y–Co": 2.57, "Y–Rh": 2.77}, "neighbours": {"Y1": "1 Co at 2.65 Å, 3 Rh (1 at 2.81, 1 at 3.06 and 1 at 3.15 Å) and 8 Y at 3.49 to 3.72 Å", "Y2": "1 Co at 2.57 Å, 2 Rh at 2.91 and 2.93 Å and 11 Y at 3.49 to 3.86 Å [1 more Rh at 3.64 Å]", "Y3": "1 Co at 2.66 Å, 2 Rh at 2.77 and 2.83 Å and 11 Y at 3.65 to 3.87 Å", "Co": "6 Y (2 at 2.57, 2 at 2.65 and 2 at 2.66 Å) [octahedron, angles 87 to 93°]", "Rh": "7 Y at 2.77 to 3.15 Å"}, "shortest_distances_of_other_pairs_Å": {"Co–Rh": 3.55}, "lowest_mixture_of_other_formulas": [{"formula": "Y5Rh2", "space_group": "C2/c", "share_of_atoms": 0.778, "formation_energy_eV_per_atom": -0.586, "structure_is_by_analogy": true}, {"formula": "YCo", "space_group": "R-3m", "share_of_atoms": 0.222, "formation_energy_eV_per_atom": -0.116, "structure_is_from": "the Materials Project"}], "energy_above_that_mixture_meV_per_atom": 63}, "notes_on_the_results": {"notes": ["No lower state came from starting with parallel spins."]}, "run_times": {"relaxation_and_ground_state": ["The learned potential PET-OMat, first guess at the structure, which DFT may not use (18 atoms): 7 s on 4 vCPUs (AMD EPYC).", "r²SCAN single point (18 atoms, 24 k-points, spin-polarised): 59 s on 4 vCPUs (Intel Xeon).", "r²SCAN single point, 4 runs (18 atoms): from 15 s (200 k-points) to 43 s (96 k-points, spin-polarised, light settings) on 16 vCPUs, summing to 1.7 min.", "r²SCAN relaxation (18 atoms, 90 k-points, 6 steps): 35 s on 16 vCPUs (Intel Xeon).", "r²SCAN single point with band energies (18 atoms, 96 k-points, bands at 164 k-points): 24 s on 16 vCPUs (AMD EPYC).", "Together these used 47 vCPU-minutes."]}}